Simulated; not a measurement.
{"formula": "SrAu3Sn", "space_group": "I4mm", "property": "Mössbauer parameters", "of": {"nucleus": "119Sn"}, "method": {"name": "r²SCAN", "program": "dft", "known_error": "In our tests its isomer shifts missed 27 measured ones by 0.12 mm/s on average, and its splittings were typically a quarter off, and too large for tin(II)."}, "notes": ["The parameters are for atoms at rest. Velocities are for the γ ray of 23.87 keV. The splitting has the sign of eQVzz, for the excited level's tabulated quadrupole moment Q of −132 mb (Stone, IAEA, INDC(NDS)-0833, 2021).", "The isomer shift is against CaSnO₃ or SnO₂, from the density at the nucleus by a straight line that is fitted to the measured shifts of 27 sites. How well it ranks similar crystals hasn't been tested.", "Spin–orbit coupling is left out, which can move the gradients at and beside Au and Sn. In our tests it moved some heavy elements' by next to nothing, and Bi's in Bi₂Se₃ by over half."], "values": {"sites": {"Sn": {"isomer_shift_mm_per_s": 1.85, "quadrupole_splitting_mm_per_s": 0.06}}}, "structure": {"cell": {"a": 5, "c": 9.781}, "sites": [["Sr", "2a", 0, 0, 0], ["Au", "2a", 0, 0, 0.3662], ["Au", "4b", 0, 0.5, 0.243], ["Sn", "2a", 0, 0, 0.6361]], "relaxed_in": "r²SCAN", "starting_structure": "a calculated one from the Alexandria database"}, "ground_state": {"method": "r²SCAN", "program": "dft", "energy_above_hull_meV_per_atom": 36, "magnetic_order": "none"}, "notes_on_the_results": {"notes": ["At Sn, a coarser mesh of k-points changes the quadrupole splitting by 0.02 mm/s.", "So its gradient, in 10²¹ V/m², isn't given as a value: Vzz = −0.68 along c (towards a neighbouring Au) and η = 0.", "By Löwdin's projections, Sn's valence shell holds 1.48 s and 3.12 p electrons, of which the p orbital along the axis of Vzz holds 1.05 electrons, and the two across it 1.03 each on average. These counts move charge from anions to cations, so they compare only between sites with like neighbours, and to about 0.03 electron. In our tests an imbalance of under 0.2 electron followed the gradient poorly. In a few test crystals an s electron was worth about +3.6 mm/s of shift, and a p electron −0.4."]}, "run_times": {"this_property": ["r²SCAN single point with electric field gradients, 2 runs (5 atoms): 40 s (3,456 k-points) and 46 s (1,600 k-points) on 4 vCPUs.", "r²SCAN single point (5 atoms, 800 k-points): 14 s on 4 vCPUs (AMD EPYC).", "Together these used 6.7 vCPU-minutes."]}}